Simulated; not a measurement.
{"formula": "La4Pd3Au", "space_group": "Pmm2", "property": "plasma frequency and Fermi velocity", "method": {"name": "r²SCAN", "program": "The DFT code and BoltzTraP2 26.3.1", "known_error": "In our tests on 28 metals, its plasma frequencies missed the measured ones by 13% in the median and were mostly too high, most of all in the magnets Fe and FeSn, at 1.7 and 2.6 times the measured."}, "notes": ["BoltzTraP2 interpolated the bands from 441 irreducible k-points. The sums over the Fermi surface are at 300 K, without spin–orbit coupling. The plasma frequency is Drude's, unscreened. All electrons are taken to have one mean free path λ, which isn't calculated. Correlations that make electrons heavier are left out."], "values": {"plasma_frequency_eV": 4.2, "rms_fermi_velocity_1e5_m_per_s": 4.73, "resistivity_times_mean_free_path_1e-16_ohm_m2": 13.8, "lowest_plasma_frequency_eV": 3.35, "highest_plasma_frequency_eV": 4.98, "resistivity_times_mean_free_path_along_best_axis_1e-16_ohm_m2": 9.91, "resistivity_times_mean_free_path_along_worst_axis_1e-16_ohm_m2": 21.6}, "structure": {"cell": {"a": 3.989, "b": 4.7, "c": 11.177}, "sites": [["La", "1a", 0, 0, 0], ["La", "1b", 0, 0.5, 0.2763], ["La", "1c", 0.5, 0, 0.5014], ["La", "1d", 0.5, 0.5, 0.7643], ["Pd", "1a", 0, 0, 0.7226], ["Pd", "1b", 0, 0.5, 0.548], ["Pd", "1c", 0.5, 0, 0.2241], ["Au", "1d", 0.5, 0.5, 0.05]], "relaxed_in": "r²SCAN", "starting_structure": "a calculated one from the Alexandria database"}, "ground_state": {"method": "r²SCAN", "program": "dft", "energy_above_hull_meV_per_atom": 4, "magnetic_order": "none"}, "notes_on_the_results": {"notes": ["The plasma frequency is 4.98 eV along b, 4.11 along a and 3.35 along c, with a root mean square of 4.20. On their own k-mesh, these sums have 0.79 states per eV and atom at the Fermi level.", "The resistivity times λ is 9.91 × 10⁻¹⁶ Ω m² along b, 14.2 along a and 21.6 along c, with a harmonic mean of 13.8."]}, "run_times": {"this_property": ["r²SCAN single point with band energies (8 atoms, 210 k-points, bands at 72 k-points): 34 s on 4 vCPUs (AMD EPYC).", "r²SCAN single point with band energies, 4 runs (8 atoms, 210 k-points): from 17 s (bands at 180 k-points) to 43 s (bands at 320 k-points) on 16 vCPUs (AMD EPYC), summing to 2.0 min.", "BoltzTraP2, band interpolation and Boltzmann transport, 3 runs (8 atoms, 7 bands): from 4 s (72 irreducible k-points) to 6 s (441 irreducible k-points) on 4 vCPUs (AMD EPYC), summing to 15 s.", "Together these used 35 vCPU-minutes."]}}